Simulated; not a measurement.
{"formula": "Sr2NiIr3Sn4", "space_group": "P-4m2", "property": "Bader charges", "method": {"name": "r²SCAN, with Bader's analysis of the density", "program": "our DFT code", "known_error": "In our tests on over 100 crystals, our DFT code's and VASP's mean charges of an element differed by 0.01 e in the median, and by about 0.3 e at most, in perchlorates, where our DFT code's match a calculation with all the electrons."}, "notes": ["Sites are numbered by element in the order of the structure's list, and are given only where an element's atoms differ by 0.05 e or more.", "A Bader charge is not an oxidation state: in a salt it's usually smaller, and in an alloy it also counts how the atoms share the space.", "Our own script averages the atoms' charges, and gives any maximum of the density on a bond between two like atoms of a non-metal or metalloid to those atoms.", "Electrons between the atoms, as in an electride, count as an atom's unless the density has a maximum there.", "The values leave out spin–orbit coupling."], "structure": {"cell": {"a": 4.562, "c": 10.635}, "sites": [["Sr", "2g", 0, 0.5, 0.2429], ["Ni", "1a", 0, 0, 0], ["Ir", "1b", 0.5, 0.5, 0], ["Ir", "2g", 0, 0.5, 0.6312], ["Sn", "1c", 0.5, 0.5, 0.5], ["Sn", "1d", 0, 0, 0.5], ["Sn", "2g", 0, 0.5, 0.8798]], "relaxed_in": "r²SCAN", "starting_structure": "a calculated one from the Alexandria database"}, "values": {"mean_charges_e": {"Sr": 1.43, "Ni": -0.3, "Ir": -1.39, "Sn": 0.4}, "charges_of_unlike_sites_e": {"Ir1": -1.23, "Ir2": -1.48, "Sn1": 0.54, "Sn2": 0.54, "Sn3": 0.27}, "mean_basin_volumes_Å3": {"Sr": 18.6, "Ni": 17.2, "Ir": 27.4, "Sn": 21.1}}, "ground_state": {"method": "r²SCAN", "program": "our DFT code", "energy_above_hull_meV_per_atom": 30, "magnetic_order": "none"}, "run_times": {"this_property": ["Our DFT code, r²SCAN single point with Bader charges (10 atoms, 384 k-points): 45 s on 4 vCPUs (AMD EPYC)."]}}